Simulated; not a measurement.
{"formula": "C28H29NO5", "space_group": "P1", "property": "relaxed structure and formation energy", "method": {"name": "r²SCAN+rVV10", "program": "dft", "known_error": "On molecular and organic crystals with hydrogen in our tests, none with a Hubbard U, it put 14 formation energies 0.1 eV per atom below their measured enthalpies, and made volumes 5% too small, on average. Its competing phases and elements may have used any of our builds. Put on one zero, their energies agreed within 0.13 meV per atom in nine of ten, but about one magnetic run in fifty ended in another state."}, "notes": ["The hull is built from a list of measured and predicted phases of these elements, in the same method. Most of those were relaxed by a learned potential and then loosely by DFT, which in a few left the potential's cell as it was.", "The formation energy leaves out zero-point energy, which matters with so much hydrogen.", "The cohesive energy is relative to free atoms, and not to free molecules.", "An organic compound can lie far above the hull and still keep, since its bonds change only over high barriers.", "The groups are judged by their atoms' distances, and leave out bonds to metals.", "A label such as C1 counts that element's sites, in the structure's order.", "The formation energy is relative to graphite, H₂ molecules, O₂ molecules and N₂ molecules.", "Our list of phases has no other structure of this formula, so none was compared.", "In a crystal of molecules, the gap in r²SCAN+rVV10 was typically 35 to 45% narrower than by G₀W₀ in our tests."], "structure": {"cell": {"a": 7.778, "b": 7.864, "c": 10.815, "alpha": 74.12, "beta": 74.99, "gamma": 62.08}, "sites": [["C", "1a", 0, 0, 0], ["C", "1a", 0.0009, 0.8338, 0.8576], ["C", "1a", 0.057, 0.4991, 0.0689], ["C", "1a", 0.0635, 0.8202, 0.1119], ["C", "1a", 0.0977, 0.9274, 0.8725], ["C", "1a", 0.1044, 0.8395, 0.4003], ["C", "1a", 0.1357, 0.0027, 0.3258], ["C", "1a", 0.2029, 0.7355, 0.5085], ["C", "1a", 0.2579, 0.0602, 0.3603], ["C", "1a", 0.2791, 0.7274, 0.1171], ["C", "1a", 0.294, 0.3074, 0.8228], ["C", "1a", 0.3249, 0.7947, 0.5413], ["C", "1a", 0.3401, 0.2695, 0.9579], ["C", "1a", 0.353, 0.958, 0.4683], ["C", "1a", 0.5407, 0.4701, 0.2202], ["C", "1a", 0.5653, 0.327, 0.3467], ["C", "1a", 0.6631, 0.7269, 0.7546], ["C", "1a", 0.6611, 0.5481, 0.8175], ["C", "1a", 0.7666, 0.7462, 0.6295], ["C", "1a", 0.7663, 0.387, 0.7554], ["C", "1a", 0.8161, 0.7453, 0.2255], ["C", "1a", 0.8461, 0.5799, 0.3431], ["C", "1a", 0.8462, 0.8468, 0.977], ["C", "1a", 0.8708, 0.5856, 0.5667], ["C", "1a", 0.8721, 0.4052, 0.6315], ["C", "1a", 0.912, 0.8673, 0.2433], ["C", "1a", 0.9553, 0.7037, 0.0952], ["C", "1a", 0.9688, 0.5991, 0.4263], ["H", "1a", 0.004, 0.13, 0.0139], ["H", "1a", 0.0328, 0.7513, 0.7829], ["H", "1a", 0.0653, 0.0857, 0.2406], ["H", "1a", 0.1177, 0.479, 0.4199], ["H", "1a", 0.1367, 0.3579, 0.8237], ["H", "1a", 0.1828, 0.6086, 0.5672], ["H", "1a", 0.228, 0.9384, 0.8128], ["H", "1a", 0.2787, 0.1869, 0.3004], ["H", "1a", 0.2948, 0.161, 0.0248], ["H", "1a", 0.3416, 0.4164, 0.7587], ["H", "1a", 0.3732, 0.1727, 0.7825], ["H", "1a", 0.4004, 0.7117, 0.6248], ["H", "1a", 0.4487, 0.0023, 0.4955], ["H", "1a", 0.4773, 0.4011, 0.4287], ["H", "1a", 0.4955, 0.2242, 0.9574], ["H", "1a", 0.5229, 0.2129, 0.3472], ["H", "1a", 0.5863, 0.5828, 0.2167], ["H", "1a", 0.5824, 0.8518, 0.8036], ["H", "1a", 0.5779, 0.5357, 0.9141], ["H", "1a", 0.6238, 0.399, 0.1361], ["H", "1a", 0.7196, 0.2574, 0.36], ["H", "1a", 0.6615, 0.8276, 0.2131], ["H", "1a", 0.7032, 0.5964, 0.4004], ["H", "1a", 0.7141, 0.8334, 0.9745], ["H", "1a", 0.7664, 0.8864, 0.58], ["H", "1a", 0.7674, 0.2468, 0.8042], ["H", "1a", 0.8216, 0.0246, 0.2333], ["H", "1a", 0.9177, 0.4357, 0.3163], ["H", "1a", 0.9548, 0.2785, 0.5837], ["O", "1a", 0.2415, 0.4515, 0.0085], ["O", "1a", 0.3332, 0.5651, 0.2072], ["O", "1a", 0.3919, 0.7943, 0.0486], ["O", "1a", 0.7997, 0.0319, 0.0063], ["O", "1a", 0.9734, 0.3932, 0.0946], ["N", "1a", 0.98, 0.785, 0.3669]], "relaxed_in": "r²SCAN+rVV10", "before_relaxation": {"source": "a measured one from the Crystallography Open Database", "space_group": "P1", "cell": {"a": 7.931, "b": 8.026, "c": 10.937, "alpha": 74, "beta": 75.08, "gamma": 62.95}, "sites": [["C", "1a", 0, 0, 0], ["C", "1a", 0.0002, 0.838, 0.8594], ["C", "1a", 0.0558, 0.5062, 0.0701], ["C", "1a", 0.0605, 0.8253, 0.1123], ["C", "1a", 0.0933, 0.932, 0.8741], ["C", "1a", 0.1019, 0.8456, 0.3989], ["C", "1a", 0.1294, 0.0078, 0.3274], ["C", "1a", 0.2028, 0.7425, 0.5025], ["C", "1a", 0.2516, 0.0635, 0.3593], ["C", "1a", 0.2715, 0.737, 0.1173], ["C", "1a", 0.3027, 0.3071, 0.8331], ["C", "1a", 0.3214, 0.7996, 0.5355], ["C", "1a", 0.3371, 0.2797, 0.9699], ["C", "1a", 0.3477, 0.9621, 0.4641], ["C", "1a", 0.5237, 0.4935, 0.2254], ["C", "1a", 0.5529, 0.3393, 0.3399], ["C", "1a", 0.6625, 0.738, 0.7474], ["C", "1a", 0.6675, 0.5632, 0.8151], ["C", "1a", 0.7651, 0.7538, 0.6246], ["C", "1a", 0.7739, 0.4049, 0.7583], ["C", "1a", 0.8205, 0.7475, 0.2251], ["C", "1a", 0.8471, 0.5873, 0.3439], ["C", "1a", 0.8484, 0.8476, 0.9774], ["C", "1a", 0.8702, 0.5946, 0.5664], ["C", "1a", 0.877, 0.42, 0.6356], ["C", "1a", 0.9131, 0.8677, 0.2429], ["C", "1a", 0.9513, 0.7098, 0.0965], ["C", "1a", 0.9689, 0.6064, 0.4265], ["H", "1a", 0.0156, 0.1107, 0.0079], ["H", "1a", 0.0236, 0.7788, 0.791], ["H", "1a", 0.0647, 0.0788, 0.2577], ["H", "1a", 0.0979, 0.5035, 0.4201], ["H", "1a", 0.1686, 0.3478, 0.8331], ["H", "1a", 0.1892, 0.6326, 0.5501], ["H", "1a", 0.1954, 0.9516, 0.8179], ["H", "1a", 0.2697, 0.1704, 0.3099], ["H", "1a", 0.2917, 0.1873, 0.0268], ["H", "1a", 0.3434, 0.4018, 0.7777], ["H", "1a", 0.3744, 0.189, 0.8024], ["H", "1a", 0.3848, 0.7296, 0.6059], ["H", "1a", 0.4277, 0.0013, 0.4863], ["H", "1a", 0.4644, 0.3885, 0.4131], ["H", "1a", 0.4733, 0.2319, 0.9711], ["H", "1a", 0.5314, 0.2388, 0.3246], ["H", "1a", 0.5576, 0.5895, 0.2369], ["H", "1a", 0.5898, 0.8458, 0.7845], ["H", "1a", 0.5999, 0.5524, 0.898], ["H", "1a", 0.6054, 0.4425, 0.1498], ["H", "1a", 0.6814, 0.2908, 0.356], ["H", "1a", 0.6855, 0.8226, 0.2148], ["H", "1a", 0.7235, 0.5979, 0.3938], ["H", "1a", 0.7387, 0.8303, 0.9665], ["H", "1a", 0.7637, 0.8714, 0.5808], ["H", "1a", 0.7765, 0.2871, 0.8027], ["H", "1a", 0.8245, 0.0024, 0.2363], ["H", "1a", 0.9123, 0.4643, 0.3175], ["H", "1a", 0.9515, 0.3115, 0.5994], ["O", "1a", 0.2349, 0.4626, 0.0145], ["O", "1a", 0.3232, 0.579, 0.2076], ["O", "1a", 0.3789, 0.8071, 0.0508], ["O", "1a", 0.802, 0.0297, 0.0065], ["O", "1a", 0.9703, 0.4055, 0.0941], ["N", "1a", 0.9784, 0.7897, 0.3653]]}}, "values": {"formation_energy_eV_per_atom": -0.155, "energy_above_hull_meV_per_atom": 205, "cohesive_energy_eV_per_atom": 4.96, "band_gap_eV": 3.44, "gap_is_direct": false, "least_direct_gap_eV": 3.52, "density_g_per_cm3": 1.37, "volume_Å3_per_atom": 8.82, "magnetic_order": "none", "covalent_groups_of_non_metals_per_formula_unit": {"C28H29NO5": 1}, "dimensions_of_bonding": 0, "is_polar": true, "nearest_neighbours_Å": {"C–H": 1.08, "C–O": 1.22, "C–C": 1.33, "C–N": 1.38}, "neighbours": {"C1 and C23": "1 H at 1.09 Å, 1 O at 1.43 to 1.44 Å and 2 C at 1.51 to 1.58 Å", "C2 and C5": "1 H at 1.08 Å and 2 C (1 at 1.33 and 1 at 1.51 Å) (C–C–C 105 to 106°)", "C3 and C10": "2 O at 1.22 to 1.34 Å (124° apart) and 1 C at 1.49 to 1.50 Å", "C4 and C27": "4 C at 1.49 to 1.60 Å", "C6": "1 N at 1.38 Å and 2 C at 1.41 Å", "C7, C8, C9, C12, C14, C17, C18, C19, C20 and C25": "1 H at 1.08 to 1.09 Å and 2 C at 1.39 to 1.41 Å (C–C–C 119 to 121°)", "C11 and C16": "3 H at 1.09 Å and 1 C at 1.51 Å", "C13 and C15": "2 H at 1.09 Å (108 to 109° apart), 1 O at 1.45 to 1.46 Å and 1 C at 1.51 Å (O–C–C 108 to 109°)", "C21": "1 H at 1.09 Å and 3 C (1 at 1.53, 1 at 1.54 and 1 at 1.55 Å)", "C22": "2 H at 1.09 Å (107° apart) and 2 C at 1.53 and 1.55 Å (C–C–C 107°)", "C24": "3 C (1 at 1.39, 1 at 1.40 and 1 at 1.51 Å)", "C26 and C28": "1 H at 1.09 to 1.10 Å, 1 N at 1.43 to 1.46 Å and 2 C at 1.51 to 1.60 Å", "H1, H2, H3, H4, H5, H6, H7, H8, H9, H10, H11, H12, H13, H14, H15, H16, H17, H18, H19, H20, H21, H22, H23, H24, H25, H26, H27, H28 and H29": "1 C at 1.08 to 1.10 Å", "O1, O2 and O4": "2 C at 1.33 to 1.46 Å (97 to 117° apart)", "O3 and O5": "1 C at 1.22 Å", "N": "3 C (1 at 1.38, 1 at 1.43 and 1 at 1.46 Å)"}, "lowest_mixture_of_other_formulas": [{"formula": "C", "share_of_atoms": 0.381}, {"formula": "CH4", "space_group": "I-43m", "share_of_atoms": 0.318, "formation_energy_eV_per_atom": -0.258, "structure_is_from": "the Materials Project"}, {"formula": "H2O", "space_group": "R-3", "share_of_atoms": 0.191, "formation_energy_eV_per_atom": -1.067, "structure_is_from": "the Materials Project"}, {"formula": "NH3·H2O", "space_group": "Pbca", "share_of_atoms": 0.111, "formation_energy_eV_per_atom": -0.675}], "energy_above_that_mixture_meV_per_atom": 205}, "measured": ["Measured at 120 K: a = 7.931 Å, b = 8.026 Å, c = 10.937 Å, α = 74.00°, β = 75.08° and γ = 62.95° (Li et al., The Journal of organic chemistry, 2019; COD 4037550). The relaxed volume is 5.7% smaller. In the measured cell, the relaxed fractional coordinates put every atom but H within 0.15 Å of its measured place, and every H within 0.32 Å. A measured place of H is often rough, above all where it was found with X-rays, which hardly see H and put it too near the atom that it is bonded to."], "notes_on_the_results": {"notes": ["DFT reaches this structure both by itself and after a learned potential has taken the relaxation's first steps. No distortion of lower symmetry was looked for, except any that an order of spins or orbitals brings, so the crystal may be unstable against one.", "Its volume ends 6% smaller than in the measured structure from which it began. The calculation leaves out thermal and zero-point expansion.", "The strongest bonds, judged by their lengths, form separate C₂₈H₂₉O₅N groups, and the shortest contact between those is H–H at 2.15 Å. Between atoms other than H it is C–O at 3.12 Å.", "No moments survive from a start with parallel spins.", "The band gap is indirect, from the zone-boundary point k = (0, 0.5, 0) to the zone-boundary point k = (0.5, 0, 0). The least direct gap lies at the zone-boundary point k = (0.5, 0.5, 0). Here k is in the reciprocal axes of the conventional cell."]}, "run_times": {"relaxation_and_ground_state": ["The learned potential PET-MAD, first guess at the structure, which DFT may not use (63 atoms): 71 s on 4 vCPUs (AMD EPYC).", "r²SCAN+rVV10 single point, 2 runs (63 atoms, 18 k-points, spin-polarised): 19 to 22 s each on 16 vCPUs (AMD EPYC).", "r²SCAN+rVV10 relaxation, 3 runs (63 atoms): from 25 s (12 k-points, 13 steps) to 48 s (18 k-points, 13 steps) on 16 vCPUs (AMD EPYC), summing to 99 s.", "r²SCAN+rVV10 single point with band energies, 2 runs (63 atoms, 18 k-points): 45 s (bands at 89 k-points) and 45 s (bands at 58 k-points) on 16 vCPUs.", "Together these used 66 vCPU-minutes."]}}